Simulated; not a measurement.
{"formula": "LaSbF8", "space_group": "P2_1/m", "property": "lattice thermal conductivity", "of": {"temperature_K": 600}, "method": {"name": "the phonons' Boltzmann equation by relaxation times, with three-phonon and isotope scattering, and wave-like tunnelling between branches, on forces from r²SCAN", "program": "The DFT code and phono3py 4.13, with our own scripts for the force constants", "known_error": "In our tests near 300 K, some in PBEsol, crystals that were too anharmonic for this method or had imaginary modes came out at 0.3 to 4 times the measured value."}, "notes": ["The crystal is taken as perfectly ordered, and any mixing of its elements on one kind of site, as in a solid solution, would usually lower the conductivity, and greatly if their masses differ widely.", "An element's sites are numbered in the order in which the structure lists them.", "Wavevectors q are in the reciprocal axes of the conventional cell.", "The values leave out spin–orbit coupling.", "The remaining notes are on the crystal's structure and ground state.", "The gap of a halide in r²SCAN is typically 25 to 35% too narrow, by our tests."], "caution": "Some of these results are doubtful; see the notes after them.", "values": {"conductivity_W_per_m_K": null}, "structure": {"cell": {"a": 6.434, "b": 6.782, "c": 7.307, "beta": 105.86}, "sites": [["La", "2e", 0.0855, 0.25, 0.415], ["Sb", "2e", 0.6945, 0.25, 0.8082], ["F", "2e", 0.4591, 0.25, 0.9086], ["F", "2e", 0.5089, 0.25, 0.5567], ["F", "2e", 0.8826, 0.25, 0.0611], ["F", "2e", 0.9497, 0.25, 0.7239], ["F", "4f", 0.1967, 0.5255, 0.6045], ["F", "4f", 0.2839, 0.0296, 0.2035]], "relaxed_in": "r²SCAN", "starting_structure": "a guess, made by putting other elements into another crystal's structure, and relaxing or resizing it with learned potentials"}, "ground_state": {"method": "r²SCAN", "program": "dft", "energy_above_hull_meV_per_atom": 0, "magnetic_order": "none"}, "notes_on_the_results": {"notes": ["The conductivity isn't settled, since the fitted force constants give imaginary phonons, among them one of 12i cm⁻¹ at q = (1/2, 0, 1/2) (in the Brillouin zone of P2_1/m), with 79% of its kinetic energy on F (26% on F4 and 25% on F6) and 20% on Sb, so the crystal may be unstable at 0 K in this method, though the error from the fit or the k-points can be as large in a soft mode.", "With the imaginary modes simply left out, phono3py gives 0.72 W/(m K) at 600 K, as a mean over directions, with principal values from 0.55 to 0.84. That is by relaxation times and tunnelling, and without four-phonon scattering. It may be far off, and counts as no value. In our test in DFT, five real crystals with modes of up to 110i cm⁻¹ came out at 0.3 to 1.9 times their measured conductivities.", "In its harmonic spectrum, by frozen waves, a mode at Γ or on the zone's boundary is too soft, beside the calculation's noise, to be sure of its frequency or that it's real."]}, "run_times": {"this_property": ["Drawing of randomly displaced supercells: 2 s on 4 vCPUs (Intel Xeon).", "r²SCAN single point, 64 runs: from 8 s (80 atoms, 4 k-points) to 29 s (100 atoms, 2×2×2 k-mesh) on 16 vCPUs (AMD EPYC), summing to 14 min.", "r²SCAN single point, 10 runs (60 atoms, 4 k-points): 23 to 30 s each on 4 vCPUs (AMD EPYC), summing to 4.4 min.", "r²SCAN DFPT permittivity and Born charges with their ground state (20 atoms, 36 k-points, further k-points of its own for the field's response): 16 s on 16 vCPUs (AMD EPYC).", "phono3py, harmonic phonons, after a fit of force constants to given forces (20 atoms, 343 q-points): 2.5 min on 16 vCPUs (AMD EPYC).", "phono3py, phonon Boltzmann transport by relaxation times with three-phonon scattering, after a fit of force constants to given forces (20 atoms, 343 q-points): 4.5 min on 16 vCPUs (AMD EPYC).", "Together these used 6.1 vCPU-hours."]}}